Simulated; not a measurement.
{"formula": "CaGeSe2", "space_group": "Pm", "property": "large polarons", "method": {"name": "r²SCAN+rVV10, by Fröhlich's model and Feynman's solution of it, from the band masses, the Born charges and the vibrations at Γ, with the response to a field in r²SCAN", "program": "dft", "known_error": "In our tests on six simple semiconductors and halides, the electrons' coupling lay within 20% of the value that follows from measurements in five (listed by Devreese, arXiv:cond-mat/0004497) and was half of it in CuCl (whose measured phonon we took from memory), and holes, edges of d or f bands and compounds of Pb, Bi or Po weren't tested."}, "notes": ["Spin–orbit coupling is left out. Where an edge is made of the levels of Se, other than s levels, it can change that carrier's mass severalfold, and the other values change with the mass.", "Masses are in electron masses, at the polar phonons' energy from each band edge, and α is the Fröhlich coupling. The model leaves out short-range forces, which can trap a carrier whatever its α.", "Here k is in the reciprocal vectors of the cell that is given."], "caution": "Some of these results are doubtful; see the notes after them.", "values": {"electron_frohlich_coupling": 0.755, "electron_polaron_binding_meV": 17, "electron_polaron_mass_m_e": 0.3, "hole_frohlich_coupling": 0.729, "hole_polaron_binding_meV": 16, "hole_polaron_mass_m_e": 0.31, "mean_longitudinal_polar_phonon_meV": 22}, "structure": {"cell": {"a": 4.203, "b": 4.056, "c": 5.879, "beta": 91.19}, "sites": [["Ca", "1a", 0, 0, 0], ["Ge", "1b", 0.4433, 0.5, 0.5369], ["Se", "1a", 0.0406, 0, 0.5036], ["Se", "1b", 0.4957, 0.5, 0.9758]], "relaxed_in": "r²SCAN+rVV10", "starting_structure": "a calculated one from the Alexandria database"}, "ground_state": {"method": "r²SCAN+rVV10", "program": "dft", "energy_above_hull_meV_per_atom": 37, "magnetic_order": "none"}, "notes_on_the_results": {"notes": ["ε∞ is 10.77 and ε₀ is 30.3, and 1/ε∞ − 1/ε₀, as a mean over directions, is 0.0545. The longitudinal polar modes that screen most lie between 13 and 29 meV.", "Electrons, at a point near k = (0.49, 0.04, 0.46): the conductivity mass is 0.26, and α uses ⟨√m⟩² = 0.31. Summed over the polar modes, α is 0.75, and with a mean phonon of 22 meV the length √(ħ/2mω) is 23.6 Å. The polaron is bound by 16.8 meV, and its mass is 0.30. With the band's anisotropy, the coupling is taken to add to the polaron's mass as α = 0.96 would in a round band. By direction and band, the masses run from about 0.14 to 1.2 or more, so one mass stands for them only roughly.", "Holes, at a point near k = (0.5, 0.05, −0.5): the conductivity mass is 0.27, and α uses ⟨√m⟩² = 0.29. Summed over the polar modes, α is 0.73, and with a mean phonon of 22 meV the length √(ħ/2mω) is 24.7 Å. The polaron is bound by 16.1 meV, and its mass is 0.31. Another valley at the zone-boundary point k = (0.5, 0, 0), 0.12 eV further from the gap, is left out.", "With so narrow a calculated gap, ε∞ and a light band's mass can be far off, and the polarons' values with them.", "The remaining notes are on the crystal's structure and ground state.", "At its size, the gap in r²SCAN+rVV10 is typically 20 to 40% too narrow, by our tests, and can be under half the real one."]}, "run_times": {"this_property": ["r²SCAN+rVV10 finite-difference Γ-point phonons with their ground state (4 atoms, 216 k-points): 3.4 min on 4 vCPUs (Intel Xeon Platinum 8175M).", "r²SCAN DFPT permittivity and Born charges with their ground state (4 atoms, 216 k-points, 1,458-point k-mesh for the density and further k-points of its own for the field's response): 4.1 min on 4 vCPUs (Intel Xeon 6975P-C).", "r²SCAN+rVV10 single point with band energies (4 atoms, 96 k-points, bands at 393 k-points): 5 s on 16 vCPUs (AMD EPYC).", "r²SCAN+rVV10 single point with band energies, 7 runs (4 atoms, 96 k-points): from 4 s (bands at 1 k-point) to 9 s (bands at 197 k-points) on 4 vCPUs, summing to 37 s.", "Together these used 34 vCPU-minutes."]}}